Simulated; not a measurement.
{"formula": "NbNiIrGa", "space_group": "I-4m2", "property": "electric field gradients and quadrupole couplings", "method": {"name": "r²SCAN", "program": "our DFT code", "known_error": "These runs use our DFT code's usual PAW data, as the ground state did."}, "notes": ["The gradients are for atoms at rest. Vzz is the tensor's principal value of largest size. A coupling is the size of eQVzz/h, for the isotope's tabulated quadrupole moment Q (Stone, IAEA, INDC(NDS)-0833, 2021).", "Spin–orbit coupling is left out, which can move the gradients at and beside Ir. In our tests it moved some heavy elements' by next to nothing, and Bi's in Bi₂Se₃ by over half.", "The gradients are those of the magnetic state, whose order, uneven filling of the orbitals or slight distortion can give a site a gradient or an asymmetry that the structure's symmetry forbids. Where it makes a site's atoms differ, the largest is given. An NQR line leaves out the hyperfine field of that order, which would split it.", "The remaining notes are on the crystal's structure and ground state.", "r²SCAN can give a metal moments that are too large, or that the real one lacks, and can choose the wrong order."], "caution": "Some of these results are doubtful; see the notes after them.", "values": {"sites": {"Nb": {"Vzz_1e21_V_per_m2": 1.93, "asymmetry": 0.0, "isotope": "93Nb", "quadrupole_coupling_size_MHz": 14.9, "highest_NQR_line_MHz": 2.49}, "Ni": {"Vzz_1e21_V_per_m2": -4.94, "asymmetry": 0.0, "isotope": "61Ni", "quadrupole_coupling_size_MHz": 19.3, "highest_NQR_line_MHz": 9.67}, "Ir": {"Vzz_1e21_V_per_m2": -4.26, "asymmetry": 0.0, "Vzz_axis": "along c", "isotope": "191Ir", "quadrupole_coupling_size_MHz": 84.1, "highest_NQR_line_MHz": 42.0}, "Ga": {"Vzz_1e21_V_per_m2": 4.89, "asymmetry": 0.0, "isotope": "69Ga", "quadrupole_coupling_size_MHz": 20.2, "highest_NQR_line_MHz": 10.1}}}, "structure": {"cell": {"a": 4.005, "c": 7.106}, "sites": [["Nb", "2a", 0, 0, 0], ["Ni", "2c", 0, 0.5, 0.25], ["Ir", "2d", 0, 0.5, 0.75], ["Ga", "2b", 0, 0, 0.5]], "relaxed_in": "r²SCAN", "starting_structure": "a calculated one from the Alexandria database"}, "ground_state": {"method": "r²SCAN", "program": "our DFT code", "energy_above_hull_meV_per_atom": 40, "magnetic_order": "ferromagnetic"}, "notes_on_the_results": {"notes": ["By Löwdin's projections in our DFT code, Ir's d orbitals hold 7.98 electrons, and dxy + dx²−y² − (dxz + dyz)/2 − dz² is 0.00, with z along the axis of Vzz. These counts move charge from anions to cations, so they compare only between sites with like neighbours, and to about 0.03 electron. A positive imbalance makes Vzz more positive, but uneven p orbitals, which aren't counted, often outweigh it.", "The gradient at Ir is less sure than the known error says.", "The gradient at Ni is less sure than the known error says. In our repeats of gradients over 0.3 × 10²¹ V/m² that passed our other checks, our DFT code's and VASP's sizes differed by over a quarter at 17 of 48 sites of Ni, against 4% of the sites of most other elements.", "At Nb, Ni and Ga, a coarser mesh of k-points may change the gradient by up to a quarter, or by 0.04 × 10²¹ V/m² where it is small."]}, "run_times": {"this_property": ["Our DFT code, r²SCAN single point with electric field gradients (4 atoms, 18,000 k-points, spin-polarised): 2.9 min on 16 vCPUs (Intel Xeon).", "Our DFT code, r²SCAN single point with electric field gradients on a coarser k-mesh as a check (4 atoms, 6,400 k-points, spin-polarised): 4.2 min on 4 vCPUs (Intel Xeon).", "Our DFT code, r²SCAN single point (4 atoms, 3,888 k-points, spin-polarised): 2.1 min on 4 vCPUs (AMD EPYC).", "Together these used 71 vCPU-minutes."]}}